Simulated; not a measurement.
{"formula": "Y2Pd3Ag2", "space_group": "C2/m", "property": "orbital make-up of the electronic states", "method": {"name": "r²SCAN, with Löwdin's projections of the states", "program": "our DFT code", "known_error": "In our tests on 61 crystals, our DFT code and VASP agreed within 0.05 eV on a centre and 1 point on a share nine times in ten, but another choice of orbitals often changes a share by 10 to 60% of itself, and typically moves a centre by 0.1 eV, or by 0.3 for an early metal's d and 0.7 for a metal's p."}, "notes": ["Our DFT code projects the states on free atoms' orbitals, made orthogonal by Löwdin's method, and our own script averages over energy, so counts and shares are approximate.", "A shell's centre is the mean energy of the middle 80% of its filled states, over all its element's atoms, and its marks are the means around their 10% and 90% points. Its count includes its share of the bonds, so a formally empty shell has one too.", "Energies are from the Fermi level, and states are counted down to −12 eV, or −17 for Y 4d. A shell may have gaps between its marks, so its centre is a mean and needn't be a level. Weight in a distant band can pull a mark far out, and the centre too.", "Densities of states are of both spins, and are converged to about 5%, except beside narrow peaks and in dips. Those at the Fermi level are averaged over about 0.1 eV, so beside a steep edge they take in its tail.", "The rest of the states lies in shells that aren't named, such as most elements' outer s, or in no orbital, as between the atoms. Most metals' empty p shells aren't projected on, so their neighbours' counts and shares take in part of that weight.", "The d shell of Y is wide enough to take in part of the neighbours' states, so its weight in the filled states and at the Fermi level can be too high."], "values": {"filled_shells": {"Y 4d": {"electrons_per_atom": 2.1, "centre_eV": -2.51, "lower_mark_eV": -5.1, "upper_mark_eV": -0.3}, "Pd 4d": {"electrons_per_atom": 9.4, "centre_eV": -2.86, "lower_mark_eV": -4.3, "upper_mark_eV": -1.6}, "Ag 4d": {"electrons_per_atom": 9.8, "centre_eV": -4.97, "lower_mark_eV": -5.6, "upper_mark_eV": -3.7}}, "states_at_the_fermi_level_per_eV_per_atom": 0.35, "mean_states_per_eV_per_atom_in_ranges_from_the_fermi_level": {"−1.5 to 0 eV": 0.51, "−0.3 to 0 eV": 0.38, "0 to 0.3 eV": 0.37, "0 to 1.5 eV": 0.34}, "shares_at_the_fermi_level_percent": {"Y 4d": 47, "Pd 4d": 13, "Ag 4d": 2, "the rest": 38}, "states_at_the_fermi_level_per_eV_per_atom_of_its_element": {"Y 4d": 0.58, "Pd 4d": 0.1, "Ag 4d": 0.026}}, "structure": {"cell": {"a": 9.531, "b": 4.091, "c": 6.852, "beta": 96.83}, "sites": [["Y", "4i", 0.4198, 0, 0.2494], ["Pd", "2a", 0, 0, 0], ["Pd", "4i", 0.2881, 0, 0.856], ["Ag", "4i", 0.1426, 0, 0.4233]], "relaxed_in": "r²SCAN", "starting_structure": "a calculated one from the Alexandria database"}, "ground_state": {"method": "r²SCAN", "program": "our DFT code", "energy_above_hull_meV_per_atom": 57, "magnetic_order": "none"}, "notes_on_the_results": {"notes": ["Within 1.5 eV of the Fermi level the density of states, per eV and atom and averaged over about 0.1 eV, is highest (0.82) at −1.45 eV. Within 1.5 eV of the Fermi level it is lowest (0.28) at +0.60 eV."]}, "run_times": {"this_property": ["Our DFT code, r²SCAN single point with density of states (7 atoms, 500 k-points, 3,240-point k-mesh for the density of states): 33 s on 16 vCPUs (AMD EPYC)."]}}